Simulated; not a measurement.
{"formula": "RbKAuAs", "space_group": "Ama2", "property": "electric field gradients and quadrupole couplings", "method": {"name": "r²SCAN+rVV10", "program": "dft", "known_error": "These runs use's own PAW data, which differ from the ground state's."}, "notes": ["The gradients are for atoms at rest. Vzz is the tensor's principal value of largest size. A coupling is the size of eQVzz/h, for the isotope's tabulated quadrupole moment Q (Stone, IAEA, INDC(NDS)-0833, 2021).", "Spin–orbit coupling is left out, which can move the gradients at and beside Au. In our tests it moved some heavy elements' by next to nothing, and Bi's in Bi₂Se₃ by over half.", "The remaining notes are on the crystal's structure and ground state.", "The gap in r²SCAN+rVV10 is typically 20 to 30% too narrow, by our tests."], "structure": {"cell": {"a": 6.271, "b": 7.652, "c": 10.105}, "sites": [["Rb", "4b", 0.25, 0.1518, 0], ["K", "4b", 0.25, 0.1527, 0.3421], ["Au", "4a", 0, 0, 0.6751], ["As", "4b", 0.25, 0.2545, 0.6686]], "relaxed_in": "r²SCAN+rVV10", "starting_structure": "a calculated one from the Open Quantum Materials Database"}, "values": {"sites": {"Rb": {"Vzz_1e21_V_per_m2": -2.64, "asymmetry": 0.66, "isotope": "87Rb", "quadrupole_coupling_size_MHz": 8.54, "highest_NQR_line_MHz": 4.57}, "K": {"Vzz_1e21_V_per_m2": -1.02, "asymmetry": 0.73, "isotope": "39K", "quadrupole_coupling_size_MHz": 1.48, "highest_NQR_line_MHz": 0.805}, "Au": {"Vzz_1e21_V_per_m2": -51.4, "asymmetry": 0.11, "Vzz_axis": "towards a neighbouring As", "isotope": "197Au", "quadrupole_coupling_size_MHz": 680, "highest_NQR_line_MHz": 341}, "As": {"Vzz_1e21_V_per_m2": -10.0, "asymmetry": 0.04, "isotope": "75As", "quadrupole_coupling_size_MHz": 75.3, "highest_NQR_line_MHz": 37.6}}}, "ground_state": {"method": "r²SCAN+rVV10", "program": "dft", "energy_above_hull_meV_per_atom": 6, "magnetic_order": "none"}, "notes_on_the_results": {"notes": ["Among the atoms of Au, Vzz lies along 2 different directions.", "By Löwdin's projections in the DFT code, Au's d orbitals hold 9.75 electrons, and dxy + dx²−y² − (dxz + dyz)/2 − dz² is +0.18, with z along the axis of Vzz. These counts move charge from anions to cations, so they compare only between sites with like neighbours, and to about 0.03 electron. A positive imbalance makes Vzz more positive, but uneven p orbitals, which aren't counted, often outweigh it.", "The gradient at Au is less sure than the known error says. Those of linear gold(I) were 11 to 38% too small, and those of square-planar gold(III) up to 1.9 mm/s off, most of all where the measured one is near zero."]}, "run_times": {"this_property": ["r²SCAN+rVV10 single point with electric field gradients (8 atoms, 150 k-points): 17 s on 4 vCPUs (Intel Xeon).", "r²SCAN+rVV10 single point (8 atoms, 150 k-points): 31 s on 4 vCPUs (Intel Xeon).", "Together these used 3.2 vCPU-minutes."]}}